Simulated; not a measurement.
{"formula": "In2AlSb3", "space_group": "I-4m2", "property": "barrier to an ion's migration", "of": {"ion": "Sb", "charge": -3, "mechanism": "vacancy", "path": "the easiest"}, "method": {"name": "r²SCAN+rVV10 in a supercell, on paths from nudged elastic bands in the learned potential PET-MAD", "program": "The DFT code, with UPET 0.3.1 and ASE 3.30 for the paths", "known_error": "Ions with a charge of over 2, whose supercells err more, weren't tested against measurements, but plain r²SCAN missed 15 measured barriers of other vacancies by 0.12 eV on average."}, "notes": ["The values leave out spin–orbit coupling.", "The remaining notes are on the crystal's structure and ground state.", "Without spin–orbit coupling, a narrow gap in r²SCAN+rVV10 of a compound of Sb, Te, Hg or Tl can be too wide as well as too narrow.", "With spin–orbit coupling a gap in r²SCAN+rVV10 is usually too narrow, so it needn't be nearer the real one than the gap without."], "structure": {"cell": {"a": 4.519, "c": 19.214}, "sites": [["In", "4e", 0, 0, 0.3365], ["Al", "2a", 0, 0, 0], ["Sb", "2c", 0, 0.5, 0.25], ["Sb", "4f", 0, 0.5, 0.5762]], "relaxed_in": "r²SCAN+rVV10", "starting_structure": "a calculated one, made by putting other elements into a structure from the Materials Project or the Crystallography Open Database and relaxing it with the learned potential PET-OMat"}, "values": {"barrier_eV": null}, "ground_state": {"method": "r²SCAN+rVV10", "program": "dft", "energy_above_hull_meV_per_atom": 8, "magnetic_order": "none"}, "notes_on_the_results": {"notes": ["No barrier is given, since with the charge of Sb as a simple ion, the vacancy's supercell has no gap left, so either that isn't its charge or the supercell is too small.", "The search ran in the learned potential PET-MAD, in a supercell of 54 atoms that repeats every 13.6 Å, with the crystal's lattice held. The vacancy is made by removing Sb³⁻, against a uniform background charge. A real vacancy may take a lower charge than that.", "As the potential relaxes it in this supercell, without DFT, the vacancy is lowest at Sb1. It is 0.59 eV higher at Sb2.", "Energies are counted from the vacancy's lowest form, and the potential's values, in the same supercell, are in brackets. Those values and all of the potential's other figures below come from structures that the potential relaxed and DFT didn't. The vacancy's hop calculated in r²SCAN+rVV10 is one from Sb1 to Sb1, of 4.52 Å along a, with its saddle at 0.77 eV (1.41).", "DFT's steps broke off before they had settled the saddle at 0.77 eV, so that energy is only the last step's, and is no result. The potential's own energies, on structures that it relaxed and DFT didn't, give 1.41 eV in this supercell. Taken as they stand, DFT's give a path in the ab plane at 0.77 eV. That figure comes from a run that broke down, so it is no result.", "In the supercell the potential has 1.41 eV for the saddle that limits its own easiest path, and on the same structures, with no atom moved, a second potential, PET-OMat, has 1.20 eV."]}, "run_times": {"this_property": ["The learned potential PET-MAD, relaxations and nudged elastic bands for a vacancy's hops, then single points of the smaller cell in PET-OMat (53 atoms, at least 5 paths, minima and saddles relaxed again with 323 atoms): 10 min on 16 vCPUs (AMD EPYC).", "The learned potential PET-MAD, finite-difference Hessian to precondition DFT's steps, 2 runs (53 atoms): 31 to 34 s each on 4 vCPUs (Intel Xeon).", "r²SCAN+rVV10 single point, 2 runs (53 atoms, 4 k-points, charged cell): 31 to 35 s each on 4 vCPUs (AMD EPYC).", "r²SCAN+rVV10 single point, 11 runs (53 atoms, 4 k-points, charged cell): 12 to 24 s each on 16 vCPUs (AMD EPYC), summing to 2.9 min.", "Together these used 3.7 vCPU-hours."]}}